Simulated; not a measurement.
{"formula": "Zr3GaC2", "space_group": "P6_3/mmc", "property": "shifts of the vibrations at Γ with pressure", "method": {"name": "harmonic modes at Γ, from force constants by perturbation theory in r²SCAN, in cells with 2% less and more volume, with the shape and atoms relaxed", "program": "The DFT code, with our own scripts for the modes and their slopes", "known_error": "In our only test on a metal, Sb, the slope was nearly twice the measured one, while in 14 insulators without moments, half of 62 measured slopes, all under 10 cm⁻¹ per GPa, were met within 0.4."}, "notes": ["A Grüneisen parameter is −d ln ν/d ln V, and a slope is that times the frequency over the bulk modulus, both at zero pressure and 0 K.", "In our tests, two codes' Grüneisen parameters differed by up to 0.15 for lines above 170 cm⁻¹, and mostly by up to 0.4 for those from 90 to 150, and none under 90 was compared. For a line near 90 cm⁻¹ that pressure softens fast, they were −5.9 and −4.4.", "In our tests on 20 non-magnetic metals in r²SCAN, 1.5 times the k-points along each axis changed the highest line's Grüneisen parameter by 3% or less in 18, and by 10 and 14% in the other two.", "The k-points can move a metal's low modes far: in our tests a denser mesh raised one by half in one metal, and made a large imaginary one real in another."], "caution": "Some of these results are doubtful; see the notes after them.", "structure": {"cell": {"a": 3.345, "c": 19.485}, "sites": [["Zr", "2a", 0, 0, 0], ["Zr", "4f", "1/3", "2/3", 0.1333], ["Ga", "2b", 0, 0, 0.25], ["C", "4f", "1/3", "2/3", 0.5726]], "relaxed_in": "r²SCAN", "starting_structure": "a calculated one, made by putting other elements into a structure from the Materials Project or the Crystallography Open Database and relaxing it with the learned potential PET-OMat"}, "values": {"highest_mode_slope_cm-1_per_GPa": 4.0, "highest_mode_gruneisen_parameter": 1.04, "least_gruneisen_parameter_of_modes_from_50_cm-1": 0.98, "modes": [{"frequency_cm-1": 56, "symmetry": "E2u", "allowed_in": "neither Raman nor infrared", "gruneisen_parameter": 2.0, "slope_cm-1_per_GPa": 0.7, "kinetic_energy_and_motion": "Zr 92%"}, {"frequency_cm-1": 82, "symmetry": "E2g", "allowed_in": "Raman", "gruneisen_parameter": 1.9, "slope_cm-1_per_GPa": 1.0, "kinetic_energy_and_motion": "Ga 76%, Zr 23%"}, {"frequency_cm-1": 85, "symmetry": "B2u", "allowed_in": "neither Raman nor infrared", "gruneisen_parameter": 2.2, "slope_cm-1_per_GPa": 1.2, "kinetic_energy_and_motion": "Zr 93%"}, {"frequency_cm-1": 107, "symmetry": "E1u", "allowed_in": "infrared", "gruneisen_parameter": 2.7, "slope_cm-1_per_GPa": 1.9, "kinetic_energy_and_motion": "Ga 80%, Zr 19%"}, {"frequency_cm-1": 127, "symmetry": "E1g", "allowed_in": "Raman", "gruneisen_parameter": 1.4, "slope_cm-1_per_GPa": 1.2, "kinetic_energy_and_motion": "Zr 96%"}, {"frequency_cm-1": 134, "symmetry": "B1g", "allowed_in": "neither Raman nor infrared", "gruneisen_parameter": 1.2, "slope_cm-1_per_GPa": 1.0, "kinetic_energy_and_motion": "Ga 56%, Zr 42%"}, {"frequency_cm-1": 134, "symmetry": "E2g", "allowed_in": "Raman", "gruneisen_parameter": 2.0, "slope_cm-1_per_GPa": 1.8, "kinetic_energy_and_motion": "Zr 73%, Ga 24%"}, {"frequency_cm-1": 189, "symmetry": "E1u", "allowed_in": "infrared", "gruneisen_parameter": 1.22, "slope_cm-1_per_GPa": 1.5, "kinetic_energy_and_motion": "Zr 99%"}, {"frequency_cm-1": 189, "symmetry": "E2u", "allowed_in": "neither Raman nor infrared", "gruneisen_parameter": 1.19, "slope_cm-1_per_GPa": 1.5, "kinetic_energy_and_motion": "Zr 100%"}, {"frequency_cm-1": 192, "symmetry": "A1g", "allowed_in": "Raman", "gruneisen_parameter": 1.39, "slope_cm-1_per_GPa": 1.7, "kinetic_energy_and_motion": "Zr 97%"}, {"frequency_cm-1": 194, "symmetry": "A2u", "allowed_in": "infrared", "gruneisen_parameter": 2.19, "slope_cm-1_per_GPa": 2.8, "kinetic_energy_and_motion": "Ga 72%, Zr 27%"}, {"frequency_cm-1": 238, "symmetry": "B1g", "allowed_in": "neither Raman nor infrared", "gruneisen_parameter": 1.92, "slope_cm-1_per_GPa": 3.0, "kinetic_energy_and_motion": "Zr 55%, Ga 43%"}, {"frequency_cm-1": 281, "symmetry": "B2u", "allowed_in": "neither Raman nor infrared", "gruneisen_parameter": 1.33, "slope_cm-1_per_GPa": 2.4, "kinetic_energy_and_motion": "Zr 98%"}, {"frequency_cm-1": 293, "symmetry": "A2u", "allowed_in": "infrared", "gruneisen_parameter": 1.44, "slope_cm-1_per_GPa": 2.7, "kinetic_energy_and_motion": "Zr 89%"}, {"frequency_cm-1": 467, "symmetry": "A2u", "allowed_in": "infrared", "gruneisen_parameter": 1.04, "slope_cm-1_per_GPa": 3.2, "kinetic_energy_and_motion": "C 91%; stretches Zr–C"}, {"frequency_cm-1": 481, "symmetry": "B2u", "allowed_in": "neither Raman nor infrared", "gruneisen_parameter": 1.11, "slope_cm-1_per_GPa": 3.5, "kinetic_energy_and_motion": "C 92%; stretches Zr–C"}, {"frequency_cm-1": 538, "symmetry": "E1u", "allowed_in": "infrared", "gruneisen_parameter": 1.02, "slope_cm-1_per_GPa": 3.6, "kinetic_energy_and_motion": "C 92%; stretches Zr–C"}, {"frequency_cm-1": 539, "symmetry": "E2u", "allowed_in": "neither Raman nor infrared", "gruneisen_parameter": 1.01, "slope_cm-1_per_GPa": 3.5, "kinetic_energy_and_motion": "C 92%; stretches Zr–C"}, {"frequency_cm-1": 546, "symmetry": "E2g", "allowed_in": "Raman", "gruneisen_parameter": 1.02, "slope_cm-1_per_GPa": 3.6, "kinetic_energy_and_motion": "C 96%; stretches Zr–C"}, {"frequency_cm-1": 547, "symmetry": "E1g", "allowed_in": "Raman", "gruneisen_parameter": 1.02, "slope_cm-1_per_GPa": 3.6, "kinetic_energy_and_motion": "C 96%; stretches Zr–C"}, {"frequency_cm-1": 591, "symmetry": "B1g", "allowed_in": "neither Raman nor infrared", "gruneisen_parameter": 0.98, "slope_cm-1_per_GPa": 3.8, "kinetic_energy_and_motion": "C 97%; stretches Zr–C"}, {"frequency_cm-1": 594, "symmetry": "A1g", "allowed_in": "Raman", "gruneisen_parameter": 1.04, "slope_cm-1_per_GPa": 4.0, "kinetic_energy_and_motion": "C 97%; stretches Zr–C"}], "bulk_modulus_GPa": 154, "percent_change_of_axes_for_1_percent_of_volume": {"a": 0.3, "c": 0.4}}, "ground_state": {"method": "r²SCAN", "program": "dft", "energy_above_hull_meV_per_atom": 0, "magnetic_order": "none"}, "notes_on_the_results": {"notes": ["If it's really a metal, free electrons largely hide the infrared lines.", "Its harmonic spectrum, by frozen waves, leaves it unsettled whether any mode is imaginary. The lowest came out at 6i cm⁻¹ at M."]}, "run_times": {"this_property": ["r²SCAN relaxation in a fixed cell, 5 runs (12 atoms, 675 k-points): from 9 s (2 steps) to 22 s (3 steps) on 16 vCPUs, summing to 81 s.", "r²SCAN DFPT Γ-point phonons with their ground state, 3 runs (12 atoms, 675 k-points): 9.8 to 13 min each on 16 vCPUs (Intel Xeon), summing to 33 min.", "Together these used 9.1 vCPU-hours."]}}